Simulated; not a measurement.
{"formula": "Hf6C4As", "space_group": "Cmcm", "property": "vacancy", "of": {"defect": "Hf vacancy", "site": ["Hf", "4c", 0, 0.1513, 0.25], "charge": 0}, "method": {"name": "r²SCAN supercell, relaxed in a fixed cell", "program": "dft", "known_error": "In 25 pure metals the vacancy's energy was 0.3 eV from the measured one on average and up to 1.1 eV off; no alloy or metallic compound was checked, and of magnetic compounds only two oxides, whose O vacancies were 0.3 and 0.9 eV too high."}, "notes": ["It is in a supercell of 110 atoms that repeats every 10.1 Å.", "Its cell was run without spin, so no moment was looked for.", "In the compound the chemical potential of Hf is at most its element's, and wherever it is lower, the vacancy costs less by as much.", "An element's sites are numbered in the order in which the structure lists them.", "The values leave out spin–orbit coupling."], "structure": {"cell": {"a": 3.369, "b": 10.981, "c": 17.196}, "sites": [["Hf", "4a", 0, 0, 0], ["Hf", "4c", 0, 0.1513, 0.25], ["Hf", "8f", 0, 0.2744, 0.5776], ["Hf", "8f", 0, 0.4626, 0.1512], ["C", "8f", 0, 0.0904, 0.1235], ["C", "8f", 0, 0.361, 0.0401], ["As", "4c", 0, 0.8375, 0.25]], "relaxed_in": "r²SCAN", "starting_structure": "a guess, made by putting other elements into another crystal's structure, and relaxing or resizing it with learned potentials"}, "values": {"formation_energy_with_its_atom_put_in_its_element_eV": 3.68, "the_same_with_no_atom_moved_eV": 4.06, "element_as": "hcp Hf (space group P6_3/mmc)", "change_of_net_moment_muB": null}, "ground_state": {"method": "r²SCAN", "program": "dft", "energy_above_hull_meV_per_atom": 0, "magnetic_order": "none"}, "notes_on_the_results": {"notes": ["Of the sites that DFT relaxed, the cheapest is Hf2. The energy with no atom moved is rough, since it adds the gain by relaxing as found on the relaxation's coarser k-points.", "Relaxing moves the nearest atoms: 2 C by 0.09 Å outwards; 2 As by 0.11 Å inwards.", "The final run's finer k-points raised the vacancy's energy by 0.11 eV, which is included. A learned potential (PET-OMat) gave DFT its first guesses, and found no other low minimum by pushing the atoms around this vacancy. Four further starting structures for DFT had two opposite C inside the vacancy as a dimer, which published calculations find lowest in rock-salt carbides of Ti, Zr, Hf and V, though not of Nb or Ta (Smirnova et al., arXiv:2310.04841). Those gave no lower form. Also relaxed: Hf1 from its first guess, 3.24 eV higher (its largest move is C's 0.14 Å); Hf1 from a starting structure with a dimer, 9.38 eV higher (its largest move is C's 2.47 Å and its shortest new contact is C–C at 1.54 Å); Hf1 from a starting structure with a dimer, 9.69 eV higher (its largest move is C's 2.27 Å and its shortest new contact is C–C at 1.57 Å); Hf1 from a starting structure with a dimer, 9.72 eV higher; Hf1 from a starting structure with a dimer, 9.77 eV higher. That comparison is only on the relaxation's coarser k-points. Further sites were relaxed only with that potential, which puts Hf4 and Hf3 higher, though it can misrank them."]}, "run_times": {"this_property": ["The learned potential PET-OMat, relaxations of a supercell with a vacancy (109 atoms, 4 defect positions): 52 s on 16 vCPUs (AMD EPYC).", "r²SCAN relaxation in a fixed cell, 7 runs (16 k-points): from 67 s (109 atoms, 6 steps) to 7.7 min (109 atoms, 7 steps) on 16 vCPUs, summing to 26 min.", "r²SCAN single point, 4 runs: from 31 s (22 atoms, 540 k-points) to 12 min (109 atoms, 108 k-points) on 16 vCPUs, summing to 15 min.", "r²SCAN single point (22 atoms, 80 k-points): 80 s on 4 vCPUs (Intel Xeon).", "Together these used 11 vCPU-hours.", "Its runs, timed or not, include those on the perfect crystal, but not any shared ones behind its element's energy."]}}